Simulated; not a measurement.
{"formula": "Y2CrFe", "space_group": "R3m", "property": "altermagnetism and spin splitting", "method": {"name": "r²SCAN", "program": "dft", "known_error": "Its classing of a given order agreed with a second analysis for all 137 antiferromagnets in our tests, so it is as sure as the calculated order and structure."}, "notes": ["The remaining notes are on the crystal's structure and ground state.", "r²SCAN puts the magnetic metals Cr, Fe and Co too low in energy beside many of their compounds, so one that has been made can seem unstable, most of all where that element is among its competing phases.", "r²SCAN can give a metal moments that are too large, or that the real one lacks, and can choose the wrong order."], "caution": "The crystal's structure or ground state is in some doubt; see the notes after the results.", "values": {"is_altermagnet": false, "largest_spin_moment_within_a_sphere_μB": 2.6}, "structure": {"cell": {"a": 3.938, "c": 21.709}, "sites": [["Y", "3a", 0, 0, 0], ["Y", "3a", 0, 0, 0.1954], ["Cr", "3a", 0, 0, 0.4269], ["Fe", "3a", 0, 0, 0.7733]], "relaxed_in": "r²SCAN", "starting_structure": "a calculated one from the Alexandria database"}, "ground_state": {"method": "r²SCAN", "program": "dft", "energy_above_hull_meV_per_atom": 227, "magnetic_order": "antiferromagnetic", "kind_of_order_is_decided_in_this_method": false}, "notes_on_the_results": {"notes": ["In the calculated order, spins are opposed in all of the Cr–Fe pairs at 2.29 Å. The real crystal's pattern can be another.", "It isn't an altermagnet, since a translation takes one spin's atoms to the other's, which makes the two spins' bands the same at every k-point. None of the orders that were searched is one.", "The remaining notes are on the crystal's structure and ground state.", "The magnetic order is undecided, since the lowest states are too close to rank with confidence."]}}